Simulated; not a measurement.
{"material": "amorphous SiO₂/largely crystalline HfO₂ with an oxide layer of 75% Ba and 25% Tb", "family": "dipole layers between amorphous silica and largely crystalline hafnia", "design": {"dopant": "Tb", "codopant": "Ba", "share": 75}, "added_cations_1e14_per_cm2": {"Ba": 5.44, "Tb": 1.81}, "method": "Learned potentials made this structure. NEP89 quenched the two films, and PET-MAD relaxed them, and then, with every mass set to 25 u, melted the middle of the stack at 5000 K, held it at 3200 K for 4.5 ps, cooled it to 1400 K in 9 ps and then to 100 K, and relaxed it. r²SCAN in our DFT code at 500 eV (PAW, Γ point, dipole correction) then relaxed it for up to 12 steps, towards 0.12 eV/Å. Atoms tagged 0 stayed where the potentials put them, and those tagged 2 moved as one body. The undoped stacks' and crystalline oxides' values were calculated beforehand in our DFT code, with the same PAW files. A threshold shift is the vacuum step of a blank, which is the same stack with a layer of HfO₂, less this stack's. The learned potential is poor for open 4f shells, so it melted Y in place of Tb, and only the DFT relaxation tells the two apart. There Tb is trivalent, with its 4f electrons held in the core, so their levels are left out of the gap.", "check_against_measurements": "This method missed its check: for six elements, differences between mean shifts were 0.32 V off, where 0.25 was allowed and predicting no change gives 0.44. That supports a large change's direction, and not its size. The other quantities are unchecked. No measured shift was compared for Ba. No measured shift was compared for Tb.", "limits": "There is no silicon channel, gate metal or fixed charge, and the layer was put at the interface by hand. The potentials have no explicit long-range electrostatics. PET-MAD's energies favour large dipoles more than r²SCAN's do, so it probably exaggerates differences between layers. The slab's free faces can set its gap. The melt's height is fixed by an assumed volume for each oxide, which the added thickness mostly repeats.", "note": "This is one small glass. Its step scatters from glass to glass by 0.6 to 1.2 V, depending on the layer, so only the mean of many is a prediction. A state's shares are as our DFT code divides it among the atoms, and another division would give other shares.", "caution": "Some of these results are doubtful; see the notes after them.", "zero_of_the_shifts": "The blank only adds HfO₂ to HfO₂, which should shift nothing, yet its vacuum step lies 0.26 ± 0.05 V from that of the stack with no layer, for an unknown cause. So the zero of these shifts is unsure by about that much, and those from the blank were mostly more negative than the measured ones.", "threshold_shift_of_all_cells_V": {"mean": -1.059, "standard_error": 0.084, "cells": 127, "mean_from_the_stack_with_no_layer": -0.798}, "r2SCAN": {"vacuum_step_hafnia_less_silica_eV": -0.565, "slab_gap_eV": 4.261, "highest_filled_state_shares": {"O": 0.93, "Si": 0.0, "Hf": 0.02, "Ba": 0.04, "Tb": 0.01}, "lowest_empty_state_shares": {"O": 0.4, "Si": 0.0, "Hf": 0.59, "Ba": 0.0, "Tb": 0.0}, "threshold_shift_V": -1.358, "largest_force_left_eV_per_angstrom": 0.068, "dopants": {"Ba": {"effective_coordination_number": 6.2, "oxygen_bond_angstrom": 2.766, "share_of_its_oxygens_on_Si": 0.64, "share_of_its_oxygens_on_Hf": 0.44}, "Tb": {"effective_coordination_number": 4.64, "oxygen_bond_angstrom": 2.278, "share_of_its_oxygens_on_Si": 0.44, "share_of_its_oxygens_on_Hf": 0.56}}, "Si_O_Si_bridges": 43, "oxygens_on_one_Si": 11, "O_O_bonds": 0}, "structure_from_the_learned_potentials": {"cell_angstrom": [10.5, 10.5, 29.0], "elements": "O O O O O Si O Si O O O O Si O Si O Si O Si O O O O Si O Si Si Si O Si O O O Si O Si Si O Si Si O O Si O O Si O Si O O O O O O O Si Si O O O O Si O O O O O O Si O O Si O O O O Hf O Hf Hf Hf Hf O O O O O O O Hf O O O O O O Hf O Hf Hf O O O O O O Hf O O O O Hf O Hf O O O Hf O Hf O O O O Hf O O O O O Hf Hf Hf O O Hf Hf O O Hf O Hf Hf Hf Ba Ba Tb O O Ba Ba O O O O O O Ba Ba Tb O", "tags": "11101000101010011001111111101001000111111101001000110011101000000100001011211122222121222121112122121111212211212121222222112212221211111211211211111111111111111", "positions_angstrom": [[3.798, 2.067, 9.791], [2.538, 7.687, 9.676], [7.092, 6.057, 12.269], [7.817, 4.798, 7.773], [9.839, 6.728, 13.569], [1.522, 1.25, 6.022], [5.402, 3.393, 7.516], [4.64, 0.647, 6.153], [0.546, 2.172, 14.299], [2.52, 8.545, 5.202], [0.476, 5.548, 11.476], [1.077, 5.396, 6.503], [4.265, 0.665, 9.175], [9.558, 6.74, 7.734], [8.636, 4.002, 6.616], [9.692, 1.238, 9.549], [4.094, 10.35, 13.984], [3.071, 0.876, 5.908], [10.462, 2.067, 8.375], [3.778, 8.93, 11.528], [2.684, 0.616, 13.57], [7.48, 6.605, 9.614], [3.694, 6.095, 15.184], [10.398, 6.945, 12.064], [9.97, 3.137, 11.471], [1.012, 0.69, 13.628], [5.254, 9.577, 11.431], [1.106, 8.886, 5.919], [9.083, 7.666, 11.33], [4.436, 5.568, 5.521], [0.708, 10.421, 5.459], [0.774, 3.207, 9.243], [4.964, 9.688, 5.519], [10.241, 6.297, 6.314], [1.336, 2.779, 5.416], [9.541, 2.522, 15.095], [2.726, 7.67, 11.322], [8.14, 1.308, 11.679], [3.612, 3.433, 10.717], [9.648, 1.549, 11.223], [4.154, 8.798, 14.432], [9.476, 4.911, 9.71], [2.011, 4.146, 6.049], [0.273, 0.702, 12.106], [1.316, 8.785, 7.546], [4.153, 4.334, 8.001], [6.476, 8.461, 11.442], [5.995, 3.208, 5.992], [0.04, 7.7, 5.536], [4.352, 5.691, 7.142], [1.201, 7.938, 11.934], [0.46, 10.002, 14.495], [7.597, 3.036, 5.886], [9.241, 5.176, 5.647], [2.958, 10.226, 9.079], [0.394, 4.143, 10.535], [7.51, 7.161, 11.174], [9.753, 3.099, 7.358], [5.405, 0.002, 10.129], [5.626, 4.54, 5.127], [3.855, 8.33, 7.441], [4.02, 8.399, 5.811], [4.667, 7.1, 5.075], [5.421, 1.825, 5.387], [1.115, 1.322, 7.567], [8.413, 1.434, 14.73], [2.792, 3.655, 7.402], [5.012, 0.698, 7.737], [2.661, 8.774, 8.463], [3.067, 4.83, 5.007], [3.444, 6.486, 12.127], [8.626, 5.834, 8.702], [2.516, 8.68, 19.179], [2.466, 3.418, 19.063], [2.277, 2.073, 23.992], [4.944, 7.981, 17.28], [3.963, 9.873, 19.808], [4.377, 0.467, 18.165], [7.527, 8.471, 23.565], [2.275, 5.884, 22.47], [0.526, 8.472, 23.568], [0.527, 3.22, 23.567], [7.527, 6.998, 22.177], [9.197, 0.122, 20.19], [0.526, 9.722, 21.983], [3.462, 3.462, 15.475], [0.527, 1.749, 22.177], [5.778, 7.326, 23.991], [0.527, 4.472, 21.984], [5.861, 6.982, 18.72], [9.274, 9.765, 23.938], [4.342, 5.5, 18.099], [2.306, 5.658, 20.404], [9.944, 2.394, 16.671], [9.275, 2.073, 23.991], [10.362, 2.679, 19.539], [4.027, 8.47, 23.568], [7.525, 1.748, 22.177], [4.741, 4.676, 16.236], [5.776, 5.884, 22.469], [7.638, 8.029, 18.625], [5.719, 2.952, 16.884], [5.749, 5.703, 20.38], [5.549, 8.503, 19.995], [2.276, 7.324, 23.993], [0.455, 0.172, 18.141], [5.775, 0.635, 22.466], [9.276, 7.324, 23.992], [5.89, 0.515, 20.32], [10.296, 8.022, 19.093], [4.024, 4.47, 21.986], [0.74, 9.612, 19.765], [7.526, 9.721, 21.981], [9.216, 6.562, 18.329], [4.024, 9.72, 21.984], [5.491, 3.212, 19.788], [2.274, 9.766, 23.941], [2.276, 0.635, 22.468], [0.527, 6.998, 22.178], [9.276, 0.636, 22.466], [5.776, 2.075, 23.992], [5.776, 4.516, 23.943], [6.977, 7.896, 14.708], [9.195, 5.394, 20.202], [7.526, 3.22, 23.568], [4.026, 1.748, 22.178], [7.346, 0.222, 18.004], [4.026, 6.997, 22.181], [7.524, 4.471, 21.984], [2.273, 4.515, 23.944], [7.345, 4.307, 19.893], [9.276, 5.885, 22.468], [7.375, 9.656, 19.82], [9.044, 4.049, 14.699], [9.019, 6.635, 16.341], [5.948, 1.766, 18.422], [3.895, 4.492, 19.835], [9.276, 4.514, 23.94], [2.314, 0.428, 20.407], [9.418, 1.477, 18.388], [5.777, 9.766, 23.94], [0.742, 4.414, 19.734], [8.246, 5.999, 14.715], [4.026, 3.22, 23.568], [7.014, 3.555, 10.602], [8.691, 9.684, 13.454], [5.959, 9.324, 16.124], [2.091, 3.781, 11.158], [4.833, 0.579, 15.229], [2.022, 4.569, 13.681], [2.207, 7.381, 17.023], [5.262, 0.028, 12.765], [6.278, 5.192, 14.935], [7.797, 2.637, 18.943], [7.305, 5.505, 18.296], [4.676, 3.406, 11.914], [0.421, 5.469, 18.108], [6.182, 2.512, 14.103], [2.322, 1.703, 16.945], [5.08, 6.86, 13.724], [4.186, 4.542, 9.588]]}, "structure_after_r2SCAN": {"cell_angstrom": [10.5, 10.5, 29.0], "elements": "O O O O O Si O Si O O O O Si O Si O Si O Si O O O O Si O Si Si Si O Si O O O Si O Si Si O Si Si O O Si O O Si O Si O O O O O O O Si Si O O O O Si O O O O O O Si O O Si O O O O Hf O Hf Hf Hf Hf O O O O O O O Hf O O O O O O Hf O Hf Hf O O O O O O Hf O O O O Hf O Hf O O O Hf O Hf O O O O Hf O O O O O Hf Hf Hf O O Hf Hf O O Hf O Hf Hf Hf Ba Ba Tb O O Ba Ba O O O O O O Ba Ba Tb O", "tags": "11101000101010011001111111101001000111111101001000110011101000000100001011211122222121222121112122121111212211212121222222112212221211111211211211111111111111111", "positions_angstrom": [[3.855, 2.041, 9.814], [2.535, 7.648, 9.628], [7.216, 6.022, 12.209], [7.817, 4.798, 7.773], [9.909, 6.638, 13.454], [1.522, 1.25, 6.022], [5.402, 3.393, 7.516], [4.64, 0.647, 6.153], [0.589, 2.098, 14.163], [2.52, 8.545, 5.202], [0.576, 5.558, 11.341], [1.077, 5.396, 6.503], [4.286, 0.64, 9.18], [9.558, 6.74, 7.734], [8.636, 4.002, 6.616], [9.662, 1.247, 9.519], [4.101, 10.27, 13.871], [3.071, 0.876, 5.908], [10.462, 2.067, 8.375], [3.879, 8.809, 11.454], [2.706, 0.522, 13.398], [7.482, 6.628, 9.573], [3.721, 5.983, 15.04], [10.476, 6.926, 11.975], [9.988, 3.117, 11.45], [1.041, 0.618, 13.494], [5.324, 9.51, 11.371], [1.106, 8.886, 5.919], [9.167, 7.657, 11.242], [4.436, 5.568, 5.521], [0.708, 10.421, 5.459], [0.789, 3.212, 9.215], [4.964, 9.688, 5.519], [10.241, 6.297, 6.314], [1.336, 2.779, 5.416], [9.593, 2.449, 14.954], [2.775, 7.594, 11.259], [8.129, 1.311, 11.651], [3.642, 3.415, 10.728], [9.637, 1.533, 11.192], [4.165, 8.722, 14.312], [9.448, 4.893, 9.715], [2.011, 4.146, 6.049], [0.272, 0.642, 11.995], [1.316, 8.785, 7.546], [4.153, 4.334, 8.001], [6.574, 8.438, 11.41], [5.995, 3.208, 5.992], [0.04, 7.7, 5.536], [4.352, 5.691, 7.142], [1.277, 7.918, 11.9], [0.503, 9.936, 14.377], [7.597, 3.036, 5.886], [9.241, 5.176, 5.647], [2.964, 10.218, 9.094], [0.424, 4.113, 10.52], [7.595, 7.152, 11.128], [9.753, 3.099, 7.358], [5.447, -0.067, 10.07], [5.626, 4.54, 5.127], [3.855, 8.33, 7.441], [4.02, 8.399, 5.811], [4.667, 7.1, 5.075], [5.421, 1.825, 5.387], [1.115, 1.322, 7.567], [8.479, 1.341, 14.616], [2.792, 3.655, 7.402], [5.012, 0.698, 7.737], [2.661, 8.774, 8.463], [3.067, 4.83, 5.007], [3.465, 6.373, 12.016], [8.626, 5.834, 8.702], [2.556, 8.532, 18.962], [2.504, 3.269, 18.827], [2.311, 1.911, 23.759], [4.967, 7.82, 17.082], [4.005, 9.716, 19.586], [4.462, 0.256, 17.907], [7.561, 8.308, 23.332], [2.309, 5.722, 22.237], [0.56, 8.31, 23.335], [0.561, 3.058, 23.334], [7.561, 6.835, 21.944], [9.232, -0.034, 19.96], [0.56, 9.56, 21.75], [3.449, 3.357, 15.318], [0.561, 1.587, 21.945], [5.812, 7.163, 23.758], [0.561, 4.31, 21.752], [5.907, 6.832, 18.508], [9.308, 9.602, 23.706], [4.378, 5.355, 17.896], [2.339, 5.505, 20.167], [10.005, 2.338, 16.52], [9.309, 1.911, 23.758], [10.402, 2.519, 19.352], [4.061, 8.308, 23.336], [7.559, 1.586, 21.944], [4.764, 4.54, 16.049], [5.81, 5.722, 22.236], [7.681, 7.877, 18.424], [5.754, 2.818, 16.68], [5.784, 5.547, 20.149], [5.591, 8.351, 19.779], [2.31, 7.162, 23.761], [0.489, 0.025, 17.917], [5.809, 0.473, 22.234], [9.31, 7.161, 23.76], [5.921, 0.366, 20.086], [10.36, 7.867, 18.85], [4.058, 4.308, 21.753], [0.78, 9.464, 19.539], [7.56, 9.559, 21.749], [9.259, 6.408, 18.118], [4.058, 9.558, 21.751], [5.521, 3.059, 19.562], [2.308, 9.603, 23.709], [2.31, 0.473, 22.235], [0.561, 6.836, 21.945], [9.31, 0.474, 22.233], [5.81, 1.912, 23.759], [5.81, 4.354, 23.711], [7.012, 7.801, 14.586], [9.232, 5.239, 19.97], [7.56, 3.058, 23.335], [4.06, 1.586, 21.946], [7.364, 0.058, 17.768], [4.06, 6.835, 21.948], [7.558, 4.309, 21.751], [2.307, 4.353, 23.712], [7.378, 4.153, 19.664], [9.31, 5.722, 22.236], [7.409, 9.509, 19.598], [9.085, 3.96, 14.524], [9.074, 6.519, 16.14], [5.984, 1.623, 18.211], [3.926, 4.337, 19.619], [9.31, 4.352, 23.708], [2.363, 0.279, 20.162], [9.466, 1.339, 18.186], [5.811, 9.604, 23.708], [0.78, 4.258, 19.51], [8.253, 5.908, 14.533], [4.06, 3.058, 23.336], [7.048, 3.564, 10.551], [8.718, 9.597, 13.428], [5.975, 9.272, 16.032], [2.11, 3.692, 11.167], [4.806, 0.518, 15.114], [1.937, 4.551, 13.67], [2.222, 7.196, 16.869], [5.302, -0.034, 12.69], [6.304, 5.075, 14.753], [7.825, 2.472, 18.733], [7.342, 5.346, 18.066], [4.745, 3.412, 11.885], [0.449, 5.294, 17.87], [6.244, 2.388, 13.97], [2.376, 1.525, 16.745], [5.101, 6.775, 13.6], [4.166, 4.531, 9.583]]}, "notes_on_the_results": {"known_limit": "Where our DFT code holds a lanthanide's 4f shell in the core, it uses pslibrary's PAW files with an added f projector. That projector was set by agreement with VASP, so a repeat in VASP isn't wholly independent. "}, "run_times": ["melt and quench of 2 cells with the learned potential PET-MAD, 64 runs (161 atoms): 2,252 to 5,806 s each on 4 vCPUs (AMD EPYC, Intel Xeon).", "r²SCAN relaxation in our DFT code, 127 runs (161 atoms): 147 to 1,047 s each on 16 vCPUs (AMD EPYC, Intel Xeon).", "HSE06 single point in our DFT code, 4 runs (161 atoms): 501 to 868 s each on 16 vCPUs (AMD EPYC, Intel Xeon)."]}